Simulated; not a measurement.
{"formula": "Tl8HgO4", "space_group": "C2/m", "property": "relaxed structure and formation energy", "method": {"name": "r²SCAN+rVV10", "program": "our DFT code"}, "notes": ["A learned potential took the relaxation's first steps, and DFT finished it. No distortion of lower symmetry was looked for, except any that an order of spins or orbitals brings, so the crystal may be unstable against one.", "The values with spin–orbit coupling rest on a further run, with no atom moved. All the others leave it out. In our tests on six compounds, our DFT code and VASP differed by 0.01 eV per atom on average in the coupling's effect on the formation energy.", "The hull is built from a list of measured and predicted phases of these elements, in the same method. Most of those were relaxed by a learned potential and then loosely by DFT, which in a few left the potential's cell as it was.", "Without spin–orbit coupling, which lowers free atoms of Tl, Pb, Bi and Po, the cohesive energy is too high.", "A label such as Tl1 counts that element's sites, in the structure's order.", "The formation energy is relative to hcp Tl, solid Hg and O₂ molecules.", "Our list of phases has no other structure of this formula, so none was compared."], "caution": "Some of these results are doubtful; see the notes after them.", "values": {"formation_energy_eV_per_atom": -0.569, "energy_above_hull_meV_per_atom": 58, "cohesive_energy_eV_per_atom": 2.95, "band_gap_eV": 0.0, "states_at_fermi_level_per_eV_per_atom": 0.007, "unenhanced_sommerfeld_coefficient_mJ_per_K2_per_mol_of_atoms": 0.018, "density_g_per_cm3": 9.24, "volume_Å3_per_atom": 26.26, "magnetic_order": "none", "formation_energy_with_spin_orbit_eV_per_atom": -0.495, "band_gap_with_spin_orbit_eV": 0.0, "states_at_fermi_level_with_spin_orbit_per_eV_per_atom": 0.015, "dimensions_of_bonding": 3, "is_polar": false, "nearest_neighbours_Å": {"Tl–O": 2.48, "Tl–Hg": 3.24}, "neighbours": {"Tl1": "3 O (2 at 2.51 and 1 at 2.56 Å) [TlO₃ trigonal pyramid]", "Tl2": "3 O (1 at 2.53 and 2 at 2.56 Å) and 1 Hg at 3.26 Å [TlO₃, with angles of 89°]", "Tl3": "3 O (1 at 2.48, 1 at 2.50 and 1 at 2.57 Å) and 1 Hg at 3.24 Å [TlO₃, with angles of 88 and 89°]", "Hg": "6 Tl (4 at 3.24 and 2 at 3.26 Å)", "O1": "6 Tl (2 at 2.50, 2 at 2.51 and 2 at 2.56 Å) [OTl₆ octahedron, angles 86 to 94°]", "O2": "6 Tl at 2.48 to 2.57 Å [OTl₆ octahedron, angles 83 to 94°]"}, "shortest_distances_of_other_pairs_Å": {"Tl–Tl": 3.42}, "lowest_mixture_of_other_formulas": [{"formula": "Tl2O", "space_group": "R-3m", "share_of_atoms": 0.923, "formation_energy_eV_per_atom": -0.68, "structure_is_from": "the Materials Project"}, {"formula": "Hg", "share_of_atoms": 0.077}], "energy_above_that_mixture_meV_per_atom": 58}, "structure": {"cell": {"a": 12.113, "b": 7.036, "c": 9.944, "beta": 126.33}, "sites": [["Tl", "4i", 0.1766, 0, 0.6903], ["Tl", "4i", 0.3259, 0, 0.3087], ["Tl", "8j", 0.075, 0.2573, 0.314], ["Hg", "2a", 0, 0, 0], ["O", "4h", 0, 0.2437, 0.5], ["O", "4i", 0.2405, 0, 0.4868]], "relaxed_in": "r²SCAN+rVV10", "before_relaxation": {"source": "a calculated one from the Alexandria database", "space_group": "C2/m", "cell": {"a": 12.505, "b": 7.226, "c": 10.91, "beta": 124.74}, "sites": [["Tl", "4i", 0.1682, 0, 0.6692], ["Tl", "4i", 0.3325, 0, 0.3296], ["Tl", "8j", 0.0824, 0.2524, 0.3314], ["Hg", "2a", 0, 0, 0], ["O", "4h", 0, 0.247, 0.5], ["O", "4i", 0.2459, 0, 0.4935]]}}, "notes_on_the_results": {"notes": ["The states at the Fermi level are averaged over about 0.1 eV. The mesh of k-points doesn't resolve so few, so they and the Sommerfeld coefficient are only rough.", "Through its 3 O, each Tl shares edges with 3 Tl, and corners with 9 Tl (Tl–O–Tl 83 to 178°). That count leaves out Hg.", "No moments survive from a start with parallel spins.", "Any gap is under 0.05 eV, as the valence and conduction bands touch or nearly do. They are at most 0.04 eV apart.", "With spin–orbit coupling it has no gap, as the valence and conduction bands overlap by at least 0.08 eV.", "Its bands, in r²SCAN+rVV10, touch or overlap only slightly, and that functional can close a real gap."], "on_the_method": {"known_error": "On compounds with a large volume per atom in our tests, it missed measured formation enthalpies by 0.06 eV per atom and volumes by 1.7% on average. Its competing phases and elements may have used any of our builds. Put on one zero, their energies agreed within 0.13 meV per atom in nine of ten, but about one magnetic run in fifty ended in another state."}}, "run_times": {"relaxation_and_ground_state": ["The learned potential PET-MAD, first guess at the structure, which DFT may not use (13 atoms): 12 s on 4 vCPUs (Intel Xeon).", "Our DFT code, r²SCAN+rVV10 single point, 2 runs (13 atoms): 5 s (36 k-points, spin-polarised) and 8 s (128 k-points) on 16 vCPUs (AMD EPYC).", "Our DFT code, r²SCAN+rVV10 single point, 2 runs (13 atoms, 36 k-points, light settings): 11 s and 21 s (spin-polarised) on 4 vCPUs (Intel Xeon).", "Our DFT code, r²SCAN+rVV10 relaxation, 3 runs (13 atoms): from 11 s (48 k-points, 7 steps) to 22 s (108 k-points, 3 steps) on 16 vCPUs, summing to 44 s.", "Our DFT code, r²SCAN+rVV10 single point with band energies, 4 runs (13 atoms, 75 k-points): from 4 s (bands at 14 k-points) to 12 s (bands at 114 k-points) on 16 vCPUs, summing to 31 s.", "Our DFT code, r²SCAN+rVV10 single point with density of states (13 atoms, 48 k-points, 384-point k-mesh for the density of states): 11 s on 16 vCPUs (AMD EPYC).", "Our DFT code, r²SCAN+rVV10+SOC single point with density of states (13 atoms, 48 k-points, 384-point k-mesh for the density of states): 1.9 min on 16 vCPUs (AMD EPYC).", "Our DFT code, r²SCAN+rVV10+SOC single point with band energies (13 atoms, 48 k-points, bands at 11 k-points): 10 s on 16 vCPUs (AMD EPYC).", "Together these used 63 vCPU-minutes."]}}